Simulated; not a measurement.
{"formula": "CaSiO3", "space_group": "C2/c", "property": "surface energy and band edges", "of": {"face": "(0 0 1)", "termination": "half a plane of Ca, with O at 0.94 Å beneath it as cut"}, "method": {"name": "r²SCAN on a slab", "program": "dft"}, "notes": ["The cut leaves half of one plane on each side, and a face that ends in a whole plane can have very different values.", "The cut breaks 29.7 Ca–O (2.27 to 2.65 Å) bonds per nm², for the two new faces together.", "The slab is bare and stoichiometric. A learned potential (PET-OMat) chose its cut and starting positions, from which r²SCAN relaxed it.", "The remaining notes are on the crystal's structure and ground state.", "A real form can lie above another if it is made at high pressure or temperature. DFT can also misrank two forms, as r²SCAN puts rutile above anatase, and hcp Co above bcc.", "The gap in r²SCAN is typically 20 to 30% too narrow, by our tests."], "caution": "Some of these results are doubtful; see the notes after them.", "structure": {"cell": {"a": 6.826, "b": 11.846, "c": 19.59, "beta": 90.65}, "sites": [["Ca", "4a", 0, 0, 0], ["Ca", "4e", 0, 0.0045, 0.25], ["Ca", "4e", 0, 0.3288, 0.25], ["Ca", "4e", 0, 0.6578, 0.25], ["Ca", "8f", 0.0111, 0.3355, 0.5004], ["Si", "8f", 0.0933, 0.1703, 0.6279], ["Si", "8f", 0.2016, 0.2027, 0.1222], ["Si", "8f", 0.2066, 0.4615, 0.1249], ["O", "8f", 0.0517, 0.0574, 0.8739], ["O", "8f", 0.0561, 0.2815, 0.8748], ["O", "8f", 0.1096, 0.3327, 0.1237], ["O", "8f", 0.1452, 0.1491, 0.1936], ["O", "8f", 0.1523, 0.1546, 0.0479], ["O", "8f", 0.1547, 0.4876, 0.6974], ["O", "8f", 0.1581, 0.4849, 0.5524], ["O", "8f", 0.1911, 0.1721, 0.7022], ["O", "8f", 0.2009, 0.1703, 0.5565]], "relaxed_in": "r²SCAN", "starting_structure": "a measured one from the Crystallography Open Database", "slab": {"atoms": 120, "thickness_A": 19.6, "surface_cell": {"a": 6.83, "b": 11.85, "gamma": 90.0}}}, "values": {"surface_energy_J_per_m2": null, "ionisation_energy_eV": null, "electron_affinity_eV": null}, "ground_state": {"method": "r²SCAN", "program": "dft", "energy_above_hull_meV_per_atom": 17, "magnetic_order": "none"}, "notes_on_the_results": {"notes": ["More than 3.5 Å below the face, neighbouring atoms move 0.7 Å against each other as the slab relaxes, so it may no longer be a piece of this crystal. So its figures are unreliable, and none is given as a value.", "The remaining notes are on the crystal's structure and ground state.", "The crystal lies 17 meV per atom above another structure of this formula, a measured one (COD 9005777) in space group P-1."], "on_the_method": {"known_error": "None applies, since it gives no value."}}, "run_times": {"this_property": ["The learned potential PET-OMat, first guess at the structure, which DFT may not use (60 atoms): 15 s on 4 vCPUs (AMD EPYC).", "The learned potential PET-OMat, screening and relaxations of candidate slabs, 4 runs: from 5.8 min (at most 128 atoms, 1 face) to 29 min (at most 200 atoms, 8 faces) on 16 vCPUs, summing to 57 min.", "r²SCAN relaxation in a fixed cell, 7 runs (cell with vacuum): from 36 s (120 atoms, 3 k-points, 5 steps) to 3.0 min (240 atoms, 3 k-points, 7 steps) on 16 vCPUs (AMD EPYC), summing to 14 min.", "r²SCAN single point, 16 runs: from 6 s (60 atoms, 15 k-points) to 6.9 min (180 atoms, 24 k-points, cell with vacuum) on 16 vCPUs (AMD EPYC), summing to 23 min.", "r²SCAN single point with band energies, 5 runs: from 5 s (60 atoms, 9 k-points, bands at 1 k-point) to 5.6 min (240 atoms, 3 k-points, bands at 11 k-points, cell with vacuum) on 16 vCPUs (AMD EPYC), summing to 16 min.", "HSE06 single point (60 atoms, 9 k-points): 20 s on 32 vCPUs (AMD EPYC).", "HSE06 single point, 2 runs (2 k-points, cell with vacuum): 3.0 min (120 atoms) and 5.7 min (180 atoms) on 16 vCPUs (AMD EPYC).", "Together these used 32 vCPU-hours.", "These runs were for 5 cuts of its faces together."]}}